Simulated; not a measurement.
{"formula": "InP", "space_group": "F-43m", "property": "point defect", "of": {"defect": "Si on In's site"}, "method": {"name": "r²SCAN+rVV10 supercell at one k-point, searched from several starting structures in PBEsol, corrected for its size, and set against HSE06's band edges, with the energies of the states that are stable or nearly so from a larger supercell of 128 atoms", "program": "VASP 6.6.1, with our DFT code for the band edges and the permittivity, and pydefect 0.10.1 for the correction", "known_error": "Twenty donors' levels were 0.15 eV from measured ones on average, but the seven deeper than 0.1 eV were 0.4 off and the worst 1.4; formation energies were 0.5 eV off for Schottky and Frenkel pairs, nearly all in halides, and a like calculation of neutral oxygen vacancies was 0.8 eV off; those tests had no larger supercell."}, "notes": ["Charges from +1 to −3 were calculated, in a supercell of 54 atoms whose images lie 12.5 Å apart. There, at one mean-value k-point, away from Γ, VASP relaxed 18 defect structures with PBEsol, and then, with r²SCAN+rVV10, the best at each charge that the defect held. A relaxation stops, often at its first step in the second functional, once it is predicted to gain under 4 meV more in the first or 8 meV in the second, and that gain is counted. One that runs out of steps may have up to 50 meV left. The size correction (after Kumagai and Oba) uses a static permittivity of 12.5.", "A DX centre isn't ruled out, since the search has missed that deep state of charge −1 in other such donors. Only the nearest neighbours are listed, so longer bonds may be left out."], "caution": "Some of these results are doubtful; see the notes after them.", "structure": {"cell": {"a": 5.886}, "sites": [["In", "4a", 0, 0, 0], ["P", "4c", 0.25, 0.25, 0.25]], "relaxed_in": "r²SCAN+rVV10", "starting_structure": "a measured one from the Crystallography Open Database"}, "values": {"host_band_gap_eV": 1.42, "stable_charges": [1, 0], "further_charges_may_be_stable": true, "transition_levels": [{"charges": "+1/0", "above_valence_band_eV": 1.41, "below_conduction_band_eV": 0.01, "kind": "shallow donor"}], "formation_energy_with_fermi_level_at_valence_band_top_eV": {"+1": -0.56, "0": 0.85}, "formation_energy_with_fermi_level_in_mid_gap_eV": 0.15, "growth_for_these_energies": {"favours_the_defect": "most", "chemical_potentials_from_elements_at_0_K_eV": {"Si": -0.17, "In": -0.53}, "in_equilibrium_with": ["solid SiP from the Materials Project"]}}, "measured": ["Measured on InP (F-43m): defect level below the conduction band 7 meV (for Si, donor, In site).", "Measured on InP (F-43m): defect level below the conduction band 7 meV (for Si, donor).", "Measured on InP (F-43m): defect level below the conduction band 7 meV, or 0.007 eV (for Si, donor)."], "ground_state": {"method": "r²SCAN+rVV10", "program": "our DFT code", "energy_above_hull_meV_per_atom": 0, "magnetic_order": "none"}, "notes_on_the_results": {"notes": ["Aligned by the mean electrostatic potential, HSE06's valence-band top lies 0.23 eV below r²SCAN+rVV10's, and its conduction-band bottom 0.12 eV above r²SCAN+rVV10's, whose gap is 1.06 eV with the supercell's settings. Unless it is said below, a deep level stays put while those edges move, so its depth changes by that edge's shift.", "With r²SCAN+rVV10, VASP also relaxed the states that are stable or nearly so in a larger supercell, of 128 atoms whose images lie 16.6 Å apart, and corrected them likewise. That changed their energies by −0.10 eV at +1. The results include those changes, while the structures and any other state's energy are the first cell's. Counting from the valence-band top, the first cell alone gave (+1/0) shallow, under 0.01 eV from the conduction-band bottom by a hydrogen-like model. A still larger cell might move the formation energy by up to as much again, either way.", "The level (+1/0) is shallow: no deeper state of its electron was found by a search that began in PBEsol, and a hydrogen-like model with a calculated band mass of 0.097 free-electron masses binds it by under 0.01 eV.", "At a charge of +1, it has 4 P at 2.31 Å, where In had 4 P at 2.55 Å.", "With the Fermi level at the valence-band top, the formation energy is 3.40 eV at a charge of −1, 6.03 eV at −2 and 8.56 eV at −3. By these runs those charges are never stable, and in a larger cell the defect may not keep them.", "With the Fermi level less than 0.56 eV above the valence-band top its energy is below zero, so it would form until it had pushed the Fermi level back.", "The remaining notes are on the crystal's structure and ground state.", "At its size, the gap in r²SCAN+rVV10 is typically 20 to 40% too narrow, by our tests, and can be under half the real one."]}, "run_times": {"this_property": ["Our DFT code, r²SCAN single point, 2 runs (2 atoms): 2 s (6×6×6 k-mesh) and 3 s (9×9×9 k-mesh) on 4 vCPUs (Intel Xeon).", "Our DFT code, r²SCAN single point with band energies, 3 runs (2 atoms): from 4 s (7×7×7 k-mesh, bands at 4 k-points) to 7 s (6×6×6 k-mesh, bands at 45 k-points) on 4 vCPUs, summing to 17 s.", "Our DFT code, HSE06 single point with band energies (2 atoms, 7×7×7 k-mesh, bands at 2 k-points): 11 s on 16 vCPUs (AMD EPYC).", "Our DFT code, r²SCAN DFPT Γ-point phonons, permittivity and Born charges with their ground state (2 atoms, 432 k-points, 2,000-point k-mesh for the density and further k-points of its own for the field's response): 14 s on 4 vCPUs (AMD EPYC).", "pydefect, finite-size charge corrections, 25 runs: 2 to 4 s each on 4 vCPUs (Intel Xeon), summing to 53 s.", "Its runs, timed or not, include those on the perfect crystal, and any on an element, but not those behind its hull of competing phases."]}}